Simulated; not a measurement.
{"film": "amorphous In–Ga–Zn oxide (In:Ga:Zn = 1:1:4)", "defect": "one H in an oxygen vacancy", "method": "Plane-wave PAW DFT in VASP 6.6.1, with the potentials In_d, Ga_d_GW, Zn, O and H, at 450 eV, in a periodic amorphous cell of about 72 metal atoms, made self-consistent at the one k-point (¼, ¼, ¼). Each run begins with a rough one in PBEsol, which in a charged cell gives a BRMIX warning, as it starts from neutral atoms. Every run is a single point at a structure that r²SCAN relaxed in our DFT code, in a cell that a learned potential had quenched. A defect's structure is a minimum from a search about one site. It needn't be the lowest there, nor its charge the stable one. The cell has one defect for about 100 O, and a uniform background cancels any charge. Its O are matched to the perfect film's by the least movement, which also names any vacant site, and a distance from the defect is from the nearest of that site and its H. r²SCAN and LAK are meta-GGAs, and HSE06 is a screened hybrid. A shift is a core electron's binding energy, as XPS sees it, less its element's mean in the perfect cell. An initial-state shift has no hole, and is that of the depth of r²SCAN's 1s level, for the metals too. A shift with the hole comes from the cost in total energy of taking an electron from one atom's O 1s, In 3d, Ga 2p or Zn 2p shell and out of the cell, while the valence electrons relax, without spin, and the atoms and the other core electrons are held. That cost less the 1s level's depth is set against its mean over eight O, or two atoms of that metal, drawn at random from the perfect cell, and the difference is added to the initial-state shift. A defect's cell is aligned with the perfect one on the levels of the half of the atoms that lie furthest from the defect. The atoms described are any hydroxyl's O, the nearest metal to any H on metal and, where electrons are trapped, the nearby metal or pair of metals whose spheres gain most s electrons in r²SCAN. Beside an H, those must also match the metals that hold the electrons in our DFT code. If that leaves no O or no metal, the most changed one is added, which is that within 4 Å whose 1s level the defect moves most, up or down. In, Ga and Zn count as bonded to O within 2.65, 2.35 and 2.5 Å, and to H within 2.45, 2.2 and 2.25, and H to O within 1.3.", "film's_making": "The film is modelled by 6 cubic, periodic and stoichiometric cells of 156 atoms, with no surface and no hydrogen of their own. A learned potential cooled each from a melt, at 10 K/ps from 1,900 to 700 K, at no pressure. 2 more of this film's cells were dropped for beginning to crystallise. r²SCAN relaxed the cells to zero pressure, though a cube keeps a shear stress of about 1 GPa, and aged them: it put a vacancy (neutral, and +2) or a proton at each O, or a hydride beside each metal atom, relaxed, undid that and relaxed again, and kept any form that was over 0.04 eV lower with no O–O or metal–metal bond. A wider search can still find lower ones. A sputtered or ALD film isn't made so, and its structure may differ.", "known_errors": "An initial-state shift can have the wrong sign beside a defect: in our first 450 or so defects, r²SCAN's hole added 0.4 to 1.0 eV at a hydroxyl, and took 0.3 to 1.0 eV from a metal with trapped electrons, 0.2 ± 0.1 from a hydride's metal and 0.1 ± 0.2 from an O beside a vacancy. Beside a charged defect that was alone, with no free carriers, the shifts would be roughly 0.2 eV higher for each positive charge and lower for each negative one, which can be 100% of them, and that isn't added. The few drawn atoms leave the zero of the shifts with a hole unsure by about 0.04 eV, or 8% of a shift of 0.5 eV. In five defects' cells, a cutoff of 600 eV or four k-points moved r²SCAN's shifts by at most 0.01 eV, or 2% of their mean size. Between gases, such shifts were within about 5% of those of PySCF with all electrons, though each metal had only two or three gases. No larger cell was tried, and no second code has repeated a film.", "lab_check": "Against hydroxyls' measured O 1s shifts in eight crystalline hydroxides and oxyhydroxides, r²SCAN's were 14% (0.16 eV) off on average, mostly too small, which passes our bar of 25%. LAK's and HSE06's were 12% off. In amorphous InGaZnO₄, ZnGa₂O₄ and ZnAl₂O₄, seven separations of O 1s from a metal's line, less the same in that metal's own oxide, were 92% (0.23 eV) off in r²SCAN, which misses that bar, though the sources themselves scatter by 0.1 to 0.3 eV. The shifts of metal–metal bonds in GaSe and InSe had the right sign and were 33% too small, but are too few for a test. No shift at a vacancy or a hydride was checked.", "series": "XPS shifts: single H atoms in oxygen vacancies in amorphous In–Ga–Zn oxide (In:Ga:Zn = 1:1:4)", "cell": {"name": "cell 3, site 128", "atoms_with_no_defect": "In12 Ga12 Zn48 O84", "side_Å": 12.46, "film's_density_g/cm³": 5.7}, "charge": "−1", "hydrogen_is": "H on metal", "metals_about_the_vacant_site_in_the_perfect_film": "InZn3", "atoms_within_4_Å_of_the_defect_or_described_below,_by_their_numbers_in_this_cell,_xyz_in_Å": "the vacant site: -1.85 -3.34 1.71; H 155: 0.00 0.00 0.00; Ga 16: -1.46 -4.57 2.54; Zn 62: 0.31 0.71 1.48; In 0: -0.96 -2.04 2.51; Zn 39: -0.01 -1.72 -0.48; Zn 44: -1.98 0.36 -0.32; O 94: -1.79 -1.35 0.73; O 118: 1.18 2.07 -0.12; O 137: -2.08 -5.69 1.14; Zn 35: -2.17 -4.53 -0.41; Zn 32: -3.70 -1.72 0.78; O 89: -3.69 -3.34 -0.39; O 131: 0.89 -1.33 -2.30; O 104: -1.42 1.46 -1.95; O 97: 1.05 -2.41 1.09; O 125: 2.33 0.14 1.82; O 115: 0.28 -5.40 2.50; O 110: -2.63 -0.78 3.29; O 148: -4.81 -2.78 2.58; O 102: -2.47 1.54 1.20; O 76: -1.09 -3.11 -1.37; O 91: -1.79 -5.31 4.24; O 107: 0.02 -0.28 3.27; In 11: 0.05 2.95 -1.62; O 101: -0.20 2.55 2.34; Zn 36: 1.45 -4.27 1.21; Zn 57: 2.88 -1.63 1.13; Ga 17: 2.62 -0.80 -2.22; O 100: -0.66 -2.36 4.89; O 75: -3.37 -0.75 -1.26; Zn 37: -0.18 5.86 0.76; In 4: -4.13 -1.79 4.32; O 132: 3.45 -1.47 -0.70; Zn 30: -5.21 -4.58 3.13; Zn 61: 2.98 2.30 -0.98; Zn 47: -1.76 -3.91 5.55; Ga 19: -2.77 -2.35 -1.94; In 9: 1.62 3.18 1.63; Zn 46: -3.86 5.70 1.19", "about_this_form": ["A wider search in r²SCAN has since found a lower form at this site and charge.", "Its H is bonded as at charge +1, and metals nearby trap the two further electrons. Except in Ga-rich films with no In, such forms nearly always lie over their site's form at +1 in HSE06, even with the Fermi level at the conduction edge."], "atoms": [{"line": "O 1s of atom 94", "is": "the most changed O within 4 Å", "neighbours_(and_how_many_O_each_metal_has)": "Zn at 1.94 Å (5 O), Zn at 2.02 Å (4 O), In at 2.08 Å (5 O), Zn at 2.19 Å (4 O)", "from_the_defect_Å": 2.21, "in_the_perfect_film": "Zn at 1.91 Å (5 O), Zn at 1.95 Å (4 O), Zn at 1.96 Å (4 O), In at 2.18 Å (6 O)", "moved_from_there_Å": 1.4, "initial-state_shift_in_r²SCAN_eV": -1.1, "of_which_the_change_from_the_perfect_film_eV": -0.71, "shift_with_the_hole_eV": {"r²SCAN": -1.39, "LAK": -1.47, "HSE06": -1.47}}, {"line": "Zn 2p of atom 62", "is": "the nearest metal to an H on metal", "neighbours": "O at 2.07, 2.10, 2.13 and 2.27 Å; H at 1.67 Å; nearest metal In at 2.80 Å", "from_the_defect_Å": 1.67, "in_the_perfect_film": "O at 1.91, 2.07, 2.10, 2.13 and 2.19 Å; nearest metal In at 2.67 Å", "moved_from_there_Å": 0.13, "initial-state_shift_in_r²SCAN_eV": 0.54, "of_which_the_change_from_the_perfect_film_eV": 0.55, "shift_with_the_hole_eV": {"r²SCAN": 0.35, "LAK": 0.38, "HSE06": 0.32}}, {"line": "Ga 2p of atom 16", "is": "a metal with a share of the trapped electrons", "neighbours": "O at 1.88, 1.90 and 1.92 Å; nearest metal In at 2.58 Å", "from_the_defect_Å": 1.55, "in_the_perfect_film": "O at 1.80, 1.81, 1.86 and 1.87 Å; nearest metal Zn at 2.83 Å", "moved_from_there_Å": 0.31, "s_electrons_gained_in_r²SCAN": 0.11, "initial-state_shift_in_r²SCAN_eV": 0.2, "of_which_the_change_from_the_perfect_film_eV": 0.22, "shift_with_the_hole_eV": {"r²SCAN": -0.28, "LAK": -0.32, "HSE06": -0.3}}, {"line": "In 3d of atom 0", "is": "a metal with a share of the trapped electrons", "neighbours": "O at 2.08, 2.15, 2.24, 2.41 and 2.48 Å; nearest metal Ga at 2.58 Å", "from_the_defect_Å": 1.77, "in_the_perfect_film": "O at 2.03, 2.11, 2.18, 2.28, 2.32 and 2.33 Å; nearest metal Zn at 2.95 Å", "moved_from_there_Å": 0.39, "s_electrons_gained_in_r²SCAN": 0.09, "initial-state_shift_in_r²SCAN_eV": -0.22, "of_which_the_change_from_the_perfect_film_eV": -0.03, "shift_with_the_hole_eV": {"r²SCAN": -0.53, "LAK": -0.58, "HSE06": -0.63}}], "other_atoms_within_4_Å": {"columns": "the atom (and its neighbours), its distance from the defect in Å, its initial-state shift in r²SCAN, and the change in that from the perfect film, in eV", "rows": ["Zn 39 (4 O and 1 H, was 4 O) 1.79 -0.04 0.23", "Zn 44 (4 O and 1 H, was 4 O) 2.04 -0.17 0.35", "O 118 (In2Zn2) 2.39 -0.53 -0.31", "O 137 (GaZn3) 2.43 0.50 0.07", "Zn 35 (4 O, was 5 O) 2.45 0.07 0.36", "Zn 32 (5 O, was 6 O) 2.62 -0.15 -0.15", "O 89 (GaZn3) 2.79 -0.20 0.18", "O 131 (InGaZn) 2.80 -0.25 -0.21", "O 104 (InZn3) 2.82 0.18 -0.05", "O 97 (InZn3) 2.84 -0.17 -0.11", "O 125 (GaZn3) 2.96 0.13 -0.07", "O 115 (Ga2Zn2, was Ga2Zn) 3.07 0.14 -0.05", "O 110 (In3Ga, was In2GaZn) 3.10 -0.27 -0.49", "O 148 (InZn3) 3.13 0.09 0.03", "O 102 (GaZn2) 3.15 -0.27 0.20", "O 76 (GaZn3) 3.18 -0.29 0.01", "O 91 (InGa2Zn, was InGaZn) 3.21 0.09 0.00", "O 107 (In2Zn2) 3.29 -0.12 -0.15", "In 11 (5 O) 3.36 0.39 0.11", "O 101 (InZn3) 3.47 -0.11 0.10", "Zn 36 (4 O) 3.47 0.02 0.05", "Zn 57 (4 O) 3.49 0.15 0.00", "Ga 17 (4 O) 3.53 0.05 -0.03", "O 100 (In2GaZn) 3.54 -0.05 -0.18", "O 75 (GaZn3) 3.67 -0.84 -0.45", "Zn 37 (5 O, was 4 O) 3.79 0.34 -0.05", "In 4 (5 O) 3.80 -0.29 -0.14", "O 132 (Ga2Zn) 3.82 0.15 -0.08", "Zn 30 (4 O) 3.86 0.46 0.02", "Zn 61 (4 O) 3.89 0.34 -0.14", "Zn 47 (4 O) 3.89 -0.07 0.01", "Ga 19 (5 O) 3.89 -0.36 -0.04", "In 9 (5 O) 3.93 -0.11 -0.18", "Zn 46 (4 O) 4.00 0.20 -0.12"]}, "initial-state_shifts_in_r²SCAN_of_the_cell's_83_O": {"mean_change_from_the_perfect_film_of_the_19_within_4_Å_eV": -0.12, "greatest_eV": {"here": 0.75, "at_the_same_sites_in_the_perfect_film": 0.78}, "number_over_+0.8_eV": {"here": 0, "at_the_same_sites_in_the_perfect_film": 0}}, "rough_addition_to_the_shifts_beside_the_defect_if_it_were_alone,_with_no_background_or_free_carriers,_as_a_point_charge_in_the_film's_calculated_static_permittivity_eV": -0.22, "mean_seconds_for_one_hole_on_16_vCPUs,_with_the_last_two_starting_from_r²SCAN's_orbitals": {"the start in PBEsol": 299, "r²SCAN": 390, "LAK": 390, "HSE06": 2707}, "run_times": ["r²SCAN ground state, with core levels and field gradients, in VASP, 2 runs (156 atoms): 456 to 551 s each on 16 vCPUs (AMD EPYC, Intel Xeon).", "single points with a core hole in r²SCAN, then LAK, then HSE06, in VASP, 4 runs (156 atoms): 3,232 to 4,398 s each on 16 vCPUs (AMD EPYC).", "LAK ground state, with core levels and field gradients, in VASP (156 atoms): 583 s on 16 vCPUs (Intel Xeon).", "HSE06 ground state, with core levels and field gradients, in VASP (156 atoms): 3,564 s on 16 vCPUs (AMD EPYC)."]}